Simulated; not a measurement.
{"material": "amorphous Si₄₄B₃₀C₁₈H₈ at 2.402 g/cm³", "family": "covalent amorphous films", "design": {"base": "Si", "second": "H", "second_percent": 8, "third": "C", "third_percent": 18, "fourth": "B", "fourth_percent": 30, "packing": 100}, "nominal_atomic_percent": {"B": 30.0, "C": 18.0, "H": 8.0, "Si": 44.0}, "method": "One cell of this glass, which learned potentials quenched from the melt and DFT then relaxed. One cell's values scatter about the glass's. Springs hindered gas molecules from forming while it was hot, and where there is Si they also hinder any O from bonding to C or H. The density is an input. So fast a quench leaves far more dangling bonds than a real film has, and the composition may really crystallise or unmix. VASP then calculated the cells in r²SCAN+rVV10 at one k-point, without spin. A cell counts as relaxed if no force is over 0.15 eV/Å. A learned potential proposes how the ions follow a strain or a field, and directions in which it slides are pinned. That can leave one cell's modulus a fifth too high. The moduli are Voigt's averages, an upper bound. Neighbours are counted within 0.4 Å of the sum of their covalent radii but not across four-membered rings, and their means are over the atoms other than hydrogen. The mean bond length averages each kind of bond's median, and leaves out bonds to hydrogen. The formation energy is from the elements' crystals and molecules, whose runs had their own cutoff and k-meshes, with no correction. The electrons' responses are plain r²SCAN's. The spectrum is of independent electrons on a finer mesh, with the empty bands raised by HSE06's shift. The index is at 633 nm, from ε∞ in a finite field, with that spectrum's dispersion. A defect's absorption can pull a cell's index below √ε∞.", "check_against_measurements": {"summary": "Against measurements on deposited films, at their measured densities, this method's mean error, and its root-mean-square error in a change, were: Young's modulus 15% high and 31% (9 cases, and 4 with no value); index 31% high and 76% (10 cases, and 7 with no value); dielectric constant κ 4% low and 23% (13 cases, and 1 with no value). Over amorphous materials of all sorts, they were 1% high and 2% for 50 bond lengths, and 1% high and 13% for 53 coordination numbers. The index did no better than predicting no change. No formation energy or thermal conductivity was compared.", "properties": {"Young's modulus": {"bar": "missed, with an error in a change of 31%, against a bar of 22% and 143% for predicting no change", "least_change_taken_as_resolved": "37%"}, "dielectric constant κ": {"bar": "missed, with an error in a change of 23%, against a bar of 15% and 40% for predicting no change", "least_change_taken_as_resolved": "27%"}, "mean bond length": {"bar": "missed, with an error in a change of 2.7% among films, against a bar of 2% and 22% for predicting no change", "least_change_taken_as_resolved": "4%"}, "mean coordination number": {"bar": "missed, with an error in a change of 13% (15% among films), against a bar of 10% and 69% for predicting no change", "least_change_taken_as_resolved": "17%"}}, "failed": {"refractive index": "an error in a change of 76%, against a bar of 3.5% and 18% for predicting no change"}}, "atoms_in_the_cell": {"B": 32, "C": 19, "H": 8, "Si": 46}, "density_g_per_cm3": 2.402, "youngs_modulus_gpa": 155.56, "mean_coordination": 4.227, "mean_bond_length_angstrom": 1.99, "formation_energy_ev_per_atom": 0.294, "pressure_gpa": -0.505, "bulk_modulus_gpa": 97.118, "shear_modulus_gpa": 63.08, "hse06_gap_between_levels_at_gamma_ev": 0.666, "failures": ["It gave no response to a field. Its ε∞ was very uneven or far too large, as a level in the gap can make it, and is left out."], "structure_from_the_learned_potential": {"cubic_cell_side_angstrom": 10.902, "positions_angstrom": {"B": [[4.507, 10.444, 10.561], [6.527, 7.977, 1.921], [10.766, 0.679, 10.145], [1.21, 7.715, 3.498], [0.439, 6.541, 2.426], [10.142, 5.078, 7.42], [10.663, 8.43, 8.576], [2.011, 8.522, 1.048], [10.346, 7.805, 3.145], [5.353, 1.41, 8.072], [2.008, 3.224, 0.242], [8.426, 0.657, 6.336], [7.4, 6.22, 10.735], [0.62, 6.938, 9.459], [5.512, 1.314, 5.0], [5.541, 8.619, 8.297], [3.971, 0.979, 5.736], [2.972, 3.564, 9.496], [4.662, 8.799, 9.783], [7.719, 8.05, 10.41], [7.454, 10.703, 10.309], [0.13, 7.921, 4.808], [7.909, 1.215, 0.259], [2.14, 7.182, 2.128], [0.446, 5.36, 8.623], [1.45, 2.996, 6.093], [1.616, 8.245, 8.878], [9.539, 4.101, 10.781], [0.87, 9.549, 8.192], [4.857, 8.361, 6.764], [10.337, 1.642, 4.825], [2.107, 8.915, 2.665]], "C": [[6.868, 9.36, 2.254], [6.687, 7.378, 0.509], [0.515, 0.406, 0.643], [3.098, 0.193, 10.184], [5.981, 1.137, 3.545], [9.921, 9.254, 2.56], [1.322, 10.812, 7.561], [2.871, 0.197, 4.922], [0.015, 9.413, 5.335], [8.343, 9.459, 10.625], [3.143, 1.038, 2.25], [0.186, 2.211, 6.043], [3.929, 1.446, 7.282], [0.211, 1.138, 3.54], [8.92, 0.812, 4.823], [9.307, 10.899, 7.484], [10.816, 1.933, 9.23], [8.615, 0.855, 1.725], [8.025, 6.861, 9.425]], "H": [[8.128, 2.575, 8.628], [3.855, 2.82, 9.815], [9.278, 4.268, 7.62], [9.669, 5.152, 10.235], [2.636, 3.954, 0.952], [10.495, 5.169, 6.277], [4.959, 10.561, 0.756], [5.471, 2.101, 9.074]], "Si": [[7.827, 1.476, 3.335], [2.726, 9.246, 10.33], [9.771, 9.254, 6.772], [8.982, 2.437, 9.843], [8.453, 9.901, 1.578], [2.073, 6.426, 7.908], [2.028, 1.498, 3.742], [0.295, 4.696, 3.178], [6.093, 4.72, 4.084], [1.723, 9.98, 5.887], [6.823, 7.13, 7.956], [3.918, 6.283, 2.023], [10.151, 10.454, 4.017], [7.731, 3.795, 2.81], [5.949, 8.833, 5.22], [6.692, 1.637, 6.596], [3.482, 8.867, 8.006], [5.521, 5.33, 7.2], [5.958, 10.475, 8.976], [10.811, 1.172, 7.529], [9.176, 4.552, 4.521], [5.638, 6.95, 3.569], [6.417, 2.522, 0.593], [9.617, 6.665, 8.483], [2.981, 0.254, 8.33], [2.816, 2.887, 7.599], [0.042, 3.565, 1.162], [7.079, 3.915, 6.017], [5.715, 10.197, 3.33], [7.719, 4.41, 0.561], [4.883, 6.998, 10.799], [2.094, 3.782, 4.329], [3.382, 10.302, 3.215], [3.915, 5.341, 9.021], [4.071, 4.165, 3.147], [7.954, 7.961, 6.074], [0.76, 3.592, 9.603], [2.059, 7.533, 5.632], [2.245, 1.232, 0.588], [0.632, 7.172, 0.573], [10.394, 1.434, 1.829], [9.61, 10.122, 9.317], [4.76, 2.039, 2.335], [4.35, 6.782, 5.62], [0.484, 9.672, 1.513], [9.302, 6.843, 4.589]]}}, "structure_relaxed_by_dft": {"cubic_cell_side_angstrom": 10.902, "positions_angstrom": {"B": [[4.516, 10.365, 10.538], [6.541, 7.987, 1.844], [10.744, 0.702, 10.169], [1.189, 7.769, 3.47], [0.485, 6.538, 2.448], [10.203, 5.106, 7.423], [10.596, 8.461, 8.569], [2.148, 8.519, 1.092], [10.332, 7.807, 3.15], [5.399, 1.314, 8.069], [2.051, 3.188, 0.261], [8.418, 0.732, 6.301], [7.2, 6.114, 10.576], [0.59, 6.952, 9.524], [5.505, 1.407, 4.956], [5.51, 8.633, 8.197], [3.996, 1.045, 5.725], [2.94, 3.593, 9.503], [4.636, 8.765, 9.695], [7.722, 8.02, 10.381], [7.473, 10.627, 10.279], [0.179, 7.933, 4.835], [7.908, 1.17, 0.198], [2.18, 7.183, 2.156], [0.404, 5.396, 8.757], [1.489, 2.999, 6.116], [1.57, 8.309, 8.914], [9.131, 4.126, 0.594], [0.795, 9.594, 8.214], [4.86, 8.174, 6.707], [10.363, 1.679, 4.796], [2.162, 8.918, 2.691]], "C": [[6.862, 9.346, 2.249], [6.715, 7.329, 0.472], [0.553, 0.347, 0.611], [3.152, 0.188, 10.174], [6.023, 1.193, 3.505], [9.938, 9.266, 2.574], [1.263, 10.897, 7.628], [2.896, 0.22, 4.959], [0.053, 9.469, 5.327], [8.376, 9.388, 10.636], [3.149, 0.999, 2.249], [0.187, 2.262, 6.025], [3.984, 1.468, 7.313], [0.253, 1.155, 3.525], [8.936, 0.861, 4.793], [9.259, 0.066, 7.481], [10.688, 2.064, 9.317], [8.637, 0.822, 1.668], [7.944, 6.828, 9.353]], "H": [[8.076, 3.028, 8.84], [3.732, 2.742, 9.812], [9.427, 4.199, 7.583], [9.307, 5.312, 0.396], [2.621, 3.951, 0.993], [10.58, 5.255, 6.287], [4.892, 10.367, 0.772], [5.616, 1.953, 9.298]], "Si": [[7.879, 1.508, 3.248], [2.733, 9.234, 10.325], [9.826, 9.348, 6.766], [8.9, 2.574, 10.005], [8.476, 9.873, 1.581], [2.046, 6.469, 7.98], [2.072, 1.519, 3.726], [0.403, 4.69, 3.193], [6.315, 4.742, 3.785], [1.705, 10.073, 5.942], [6.833, 7.114, 7.828], [3.949, 6.279, 1.968], [10.189, 10.488, 4.008], [8.103, 3.79, 2.527], [6.029, 8.705, 5.145], [6.713, 1.705, 6.573], [3.422, 8.812, 7.917], [5.499, 5.32, 7.083], [5.98, 10.424, 8.96], [10.744, 1.284, 7.563], [9.282, 4.557, 4.517], [5.661, 6.957, 3.56], [6.129, 2.168, 0.204], [9.593, 6.669, 8.473], [2.963, 0.232, 8.32], [2.795, 2.852, 7.623], [0.058, 3.514, 1.232], [7.093, 3.924, 5.825], [5.746, 10.209, 3.376], [7.127, 4.246, 0.309], [4.897, 6.971, 10.722], [2.238, 3.802, 4.338], [3.422, 10.3, 3.257], [3.948, 5.336, 8.995], [4.214, 4.132, 3.02], [8.05, 7.997, 6.056], [0.804, 3.633, 9.637], [1.98, 7.51, 5.755], [2.266, 1.177, 0.599], [0.684, 7.216, 0.614], [10.435, 1.367, 1.807], [9.566, 10.19, 9.319], [4.761, 1.967, 2.216], [4.2, 6.687, 5.481], [0.499, 9.602, 1.482], [9.374, 6.84, 4.598]]}}, "run_times": ["melt and quenches on learned NEPs in LAMMPS, and an anneal on PET-MAD-S 1.6, 6 runs (105 to 106 atoms): 3,027 to 5,279 s each on 4 vCPUs (AMD EPYC, Intel Xeon).", "r²SCAN+rVV10 relaxation in VASP, 6 runs (105 to 106 atoms): 534 to 1,345 s each on 16 vCPUs (AMD EPYC).", "r²SCAN response to a field in VASP, 4 runs (105 to 106 atoms): 1,145 to 2,330 s each on 16 vCPUs (AMD EPYC, Intel Xeon).", "r²SCAN+rVV10 force constants in VASP, 4 runs (105 to 106 atoms): 357 to 718 s each on 16 vCPUs (AMD EPYC).", "r²SCAN+rVV10 elastic constants in VASP, 6 runs (105 to 106 atoms): 835 to 1,280 s each on 16 vCPUs (AMD EPYC, Intel Xeon).", "HSE06 levels in VASP, 4 runs (105 to 106 atoms): 69 to 87 s each on 16 vCPUs (AMD EPYC, Intel Xeon).", "r²SCAN optical spectrum in VASP, 4 runs (105 to 106 atoms): 278 to 490 s each on 16 vCPUs (AMD EPYC)."]}